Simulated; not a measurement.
{"formula": "UScPo3", "space_group": "Cmcm", "property": "electric field gradients and quadrupole couplings", "method": {"name": "r²SCAN+rVV10", "program": "dft", "known_error": "In our tests on 74 crystals, none a known magnet or with a U, 83 quadrupole couplings lay typically 10% from the measured ones, but small ones can be far off, and in four salts with nearly degenerate d orbitals Fe's Mössbauer splittings were mostly 1.6 to 3 times too large."}, "notes": ["The gradients are for atoms at rest. Vzz is the tensor's principal value of largest size. A coupling is the size of eQVzz/h, for the isotope's tabulated quadrupole moment Q (Stone, IAEA, INDC(NDS)-0833, 2021). A site's number counts its element's sites in the structure's order.", "Spin–orbit coupling is left out, which can move the gradients at and beside U and Po. In our tests it moved some heavy elements' by next to nothing, and Bi's in Bi₂Se₃ by over half.", "We haven't compared a gradient at Po1 and Po2 with measurement, so the known error doesn't cover it.", "The gradients are those of the magnetic state, whose order, uneven filling of the orbitals or slight distortion can give a site a gradient or an asymmetry that the structure's symmetry forbids. Where it makes a site's atoms differ, the largest is given. An NQR line leaves out the hyperfine field of that order, which would split it.", "The remaining notes are on the crystal's structure and ground state.", "Nearly all the compounds of Po from which the hull is built are copies of like elements' compounds, so a missing competing phase is likelier than usual.", "A partly filled 5f shell has several states in r²SCAN, and a calculation can end in one that is up to 0.1 eV per atom above the lowest, with another gap and another ranking of the magnetic orders. In our tests, r²SCAN's volumes for metals with moments on uranium ran from 4% too small to 7% too large.", "DFT can miss strong correlation in the 5f bands of uranium, so the real states at the Fermi level may be quite different.", "r²SCAN+rVV10 can give a metal moments that are too large, or that the real one lacks, and can choose the wrong order."], "caution": "The crystal's structure or ground state is in some doubt; see the notes after the results.", "structure": {"cell": {"a": 4.294, "b": 14.075, "c": 10.761}, "sites": [["U", "4c", 0, 0.2496, 0.25], ["Sc", "4a", 0, 0, 0], ["Po", "4c", 0, 0.9216, 0.25], ["Po", "8f", 0, 0.3559, 0.5559]], "relaxed_in": "r²SCAN+rVV10", "starting_structure": "a guess, made by putting other elements into another crystal's structure, with its cell estimated from like compounds, by learned potentials and a fit to DFT's volumes"}, "values": {"sites": {"U": {"Vzz_1e21_V_per_m2": null}, "Sc": {"Vzz_1e21_V_per_m2": -1.0, "asymmetry": 0.08, "Vzz_axis": "towards a neighbouring Po", "isotope": "45Sc", "quadrupole_coupling_size_MHz": 5.32, "highest_NQR_line_MHz": 1.14}, "Po1": {"Vzz_1e21_V_per_m2": 10.5, "asymmetry": 0.4}, "Po2": {"Vzz_1e21_V_per_m2": -9.57, "asymmetry": 0.42}}}, "ground_state": {"method": "r²SCAN+rVV10", "program": "dft", "energy_above_hull_meV_per_atom": 0, "magnetic_order": "ferromagnetic", "kind_of_order_is_decided_in_this_method": false}, "notes_on_the_results": {"notes": ["In 10²¹ V/m², Vzz comes out as +10.8 (asymmetry 0.52) at U. That isn't given as a value, since the f shell may be partly filled, and this calculation can't be relied on for which of its orbitals are filled.", "Among the atoms of Sc, Vzz lies along 2 different directions.", "At Po1 and Po2, a coarser mesh of k-points may change the gradient by up to a quarter, or by 0.04 × 10²¹ V/m² where it is small.", "The remaining notes are on the crystal's structure and ground state.", "Two compounds that might be among its lowest competing phases, U₁₁Po₂₀ (structure by analogy, space group P4, with 31 atoms in its primitive cell) and U₈ScPo₁₇ (structure by analogy, space group C2/m, with 26 atoms in its primitive cell), went uncalculated, so the energy above the hull may be too low.", "The ground state's moments on uranium are the spins alone, without the orbital moments that spin–orbit coupling brings. The real moments on uranium, and their order, may be quite different, and in many such metals they vanish.", "The magnetic order is undecided, since the lowest states are too close to rank with confidence.", "Spin–orbit coupling takes the ground state's density of states at the Fermi level from 0.10 to 0.16 per eV per atom."]}, "run_times": {"this_property": ["r²SCAN+rVV10 single point with electric field gradients, 2 runs (10 atoms, spin-polarised): 1.8 min (600 k-points) and 3.2 min (1,280 k-points) on 16 vCPUs (Intel Xeon)."]}}